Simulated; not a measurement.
{"formula": "Nb3Al2N", "space_group": "P4_132", "property": "Bader charges", "method": {"name": "r²SCAN, with Bader's analysis of the density", "program": "our DFT code", "known_error": "In our tests on over 100 crystals, our DFT code's and VASP's mean charges of an element differed by 0.01 e in the median, and by about 0.3 e at most, in perchlorates, where our DFT code's match a calculation with all the electrons."}, "notes": ["A Bader charge is not an oxidation state: in a salt it's usually smaller, and in an alloy it also counts how the atoms share the space.", "Our own script averages the atoms' charges, and gives any maximum of the density on a bond between two like atoms of a non-metal or metalloid to those atoms.", "Electrons between the atoms, as in an electride, count as an atom's unless the density has a maximum there."], "values": {"mean_charges_e": {"Nb": 0.65, "Al": -0.12, "N": -1.72}, "mean_basin_volumes_Å3": {"Nb": 15.7, "Al": 14.8, "N": 10.2}}, "structure": {"cell": {"a": 7.036}, "sites": [["Nb", "12d", 0.125, 0.2051, 0.4551], ["Al", "8c", 0.0716, 0.0716, 0.0716], ["N", "4a", 0.375, 0.375, 0.375]], "relaxed_in": "r²SCAN", "starting_structure": "a calculated one from the Materials Project"}, "ground_state": {"method": "r²SCAN", "program": "our DFT code", "energy_above_hull_meV_per_atom": 0, "magnetic_order": "none"}, "run_times": {"this_property": ["Our DFT code, r²SCAN single point with Bader charges (24 atoms, 256 k-points): 46 s on 4 vCPUs (AMD EPYC)."]}}